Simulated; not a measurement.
{"series": "The residual resistivity of Mo (bcc) with Pd on sites of Mo", "what_changes": "their number", "about": "These values are gathered from the members' own records, and the series may have further members that aren't given here. A pair of members is compared in the methods that have both. The methods disagree on it if two put it in opposite orders, each by more than any stated margin, and it's otherwise too close to tell if one is within that margin. Signs are counted likewise. A percentage is null where the mean size is within the margin. Agreement between methods doesn't show that they're right.", "quantities": [{"quantity": "the residual resistivity, in µΩ·cm", "methods_and_checks": ["The Kubo–Greenwood formula on plane-wave DFT in VASP, with our own extrapolation from an added scattering rate η to none, in three random supercells of about 200 sites, with their atoms at rest after relaxations by a learned potential and then PBEsol. The cells' scatter leaves a value unsure by several per cent or more, in all the methods alike, so close members' order is unsure. We didn't calculate whether a crystal would hold so much disorder. We compared about 680 of our results with about 3 defects for each 100 sites, in PBEsol, with the dilute limit by another method and program, which they needn't match exactly. In hosts with ample carriers, about 530 defects with no spin gave a median of 0.99 times that limit, with four fifths between 0.78 and 1.22 times, and all between 0.3 and 2.5. Another 70 weak scatterers, whose limit is under 5 µΩ·cm, gave 0.8 to 2.3 times, and 34 that were run with spin 0.2 to 1.9. In semimetals and other hosts with few carriers, 46 gave 0.1 to 3.3 times. That leaves out the cases that we call unresolved and ten whose guests lay in another place, and no larger amount was compared. The functionals share these errors, so their spread is no bound on them. This method narrowly passed its lab check on crystals. r²SCAN (or PBEsol, for three with moments) was off by a factor of 1.32 on average, where our limit for passing is 1.35, against the measured residual resistivities of 21 crystals with 2 to 26% of vacancies or solutes. It gave 0.6 to 1.3 times the measured value, but 3.5 times for one nitride whose perfect crystal is unstable. It put in the right order all ten pairs that differ only in amount, and whose measured values differ by over 20%. None had interstitials or exchanged atoms, and none was of NiAl, TiN, Ru, Mo, Rh or Ir."], "members": [{"member": "3.0 for each 100 of all its sites", "r²SCAN": 20.6, "PBEsol": 20.8, "LDA": 20.8}, {"member": "12.0 for each 100 of all its sites", "r²SCAN": 56.7, "PBEsol": 56.3, "LDA": 55.7}], "agreement": {"margin": 2.0, "all methods": {"on_each_member's_sign": {"agree": 2, "disagree": 0}, "on_each_pair's_order": {"agree": 1, "disagree": 0}}, "PBEsol against r²SCAN": {"on_each_member's_sign": {"agree": 2, "disagree": 0}, "on_each_pair's_order": {"agree": 1, "disagree": 0}, "mean_difference": -0.1, "mean_absolute_difference_as_percent_of_the_mean_size": 0.8, "mean_absolute_difference_in_changes_between_members_as_percent_of_their_mean_size": 1.7}, "LDA against r²SCAN": {"on_each_member's_sign": {"agree": 2, "disagree": 0}, "on_each_pair's_order": {"agree": 1, "disagree": 0}, "mean_difference": -0.4, "mean_absolute_difference_as_percent_of_the_mean_size": 1.6, "mean_absolute_difference_in_changes_between_members_as_percent_of_their_mean_size": 3.3}}}]}